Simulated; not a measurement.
{"formula": "Cs3ScNp2Te6", "space_group": "C2/m", "property": "magnetic ordering temperature, exchange couplings and magnons", "method": {"name": "r²SCAN linear response, with a classical Monte Carlo", "program": "The DFT code and UppASD 6.0.2", "known_error": "Our tests had too few crystals with such spins to give its error."}, "notes": ["These values belong to the calculated collinear order, which may well not be the real one, and another order would have others.", "The spins are turned slightly, with all the electrons free to relax, and the energy is mapped on E = −Σ J e·e over pairs of unit vectors, so a positive J favours parallel spins.", "The response is on a k-mesh of 80 points, with 132 empty bands and a smearing of 0.05 eV.", "The Curie–Weiss temperature is much rougher than an ordering temperature, and can have the wrong sign where couplings compete.", "With the same couplings, quantum spins S would have mean-field and Curie–Weiss temperatures (S + 1)/S times as large as these classical ones.", "The remaining notes are on the crystal's structure and ground state.", "A partly filled 5f shell has several states in r²SCAN, and a calculation can end in one that is up to 0.1 eV per atom above the lowest, with another gap and another ranking of the magnetic orders.", "The ground state's moments on neptunium are the spins alone, without the orbital moments that spin–orbit coupling brings. The real moments on neptunium, and their order, may be quite different, or they may vanish.", "The ground state's two gaps alone don't show whether spin–orbit coupling has inverted the bands.", "With moments on an open 5f shell, the gap in r²SCAN+rVV10 was typically one to two thirds of HSE06's in our tests, both without spin–orbit coupling, which may narrow them.", "With spin–orbit coupling a gap in r²SCAN+rVV10 is usually too narrow, unless the bands are inverted, so it needn't be nearer the real one than the gap without.", "r²SCAN+rVV10 can choose the wrong magnetic order, or give one to a crystal that really has none."], "caution": "Some of these results are doubtful; see the notes after them.", "structure": {"cell": {"a": 7.828, "b": 13.594, "c": 9.226, "beta": 106.63}, "sites": [["Cs", "2a", 0, 0, 0], ["Cs", "4g", 0, 0.327, 0], ["Sc", "2d", 0, 0.5, 0.5], ["Np", "4h", 0, 0.1656, 0.5], ["Te", "4i", 0.2477, 0, 0.6929], ["Te", "8j", 0.221, 0.3421, 0.6895]], "relaxed_in": "r²SCAN+rVV10", "starting_structure": "a calculated one from the Alexandria database"}, "values": {"curie_temperature_K": null}, "ground_state": {"method": "r²SCAN+rVV10", "program": "dft", "energy_above_hull_meV_per_atom": 0, "magnetic_order": "ferromagnetic", "kind_of_order_is_decided_in_this_method": false}, "notes_on_the_results": {"notes": ["Because of the f moments of Np, none of the figures below is given as a value.", "In this calculation it is an insulator. Its spins are Np 3.99 μB, with what they induce around them. Spin–orbit coupling is left out, and the functional describes the f moments of Np badly, so what follows may be far from the truth.", "The chief couplings in meV, each with the first atom's number of such neighbours: Np–Np +1.46 (1 at 4.50 Å), +2.42 (2 at 4.54 Å), −0.04 (4 at 7.84 Å).", "All of one atom's couplings add up to: Np +6.40 meV. The model fades them out between 7 and 14 Å, and each sum is of the faded ones, though the chief couplings are given whole.", "In the model this order is stable against every small turn, so no spiral, canting or other order lies lower.", "In a classical Monte Carlo (UppASD) it orders at 9.8 K, against 25 K in mean field. In one direction its order has next to no stiffness, since its layers or chains are hardly coupled or since couplings cancel, and a lone layer or chain of such spins never quite orders. So the Monte Carlo's figure is only an estimate: the temperature at which the order spreads across the finite sample that was simulated, or across one of its layers. Whether and where the real crystal orders would depend on its anisotropy and on quantum fluctuations, which are left out. The Curie–Weiss temperature is +25 K for these classical spins.", "Magnons, by UppASD's linear spin-wave theory without anisotropy: their band is 6.5 meV wide, and the stiffness D of ħω = Dq² is 4.5 meV Å², the geometric mean of three principal values that run from 0.32 to 20. That is an exchange stiffness A of 0.03 pJ/m.", "In our tests this response put near neighbours' couplings up to about 4 meV too far in favour of the order that it started from. With couplings as weak as these, that can decide whether the order is stable, and raise its temperature and its magnons' energies and speeds.", "The remaining notes are on the crystal's structure and ground state.", "The magnetic order is undecided, since the states that were compared may fill their orbitals differently.", "The gap depends on the magnetic order: on the k-points of the final runs in r²SCAN+rVV10, an order with opposed spins at +2.3 meV per Np has a gap about 0.3 eV wider than the given order's."]}, "run_times": {"this_property": ["r²SCAN single point (12 atoms, 40 k-points, spin-polarised, light settings): 42 s on 4 vCPUs (AMD EPYC).", "r²SCAN single point with exchange couplings (12 atoms, 80 k-points, spin-polarised): 12 min on 32 vCPUs (Intel Xeon).", "UppASD, classical Heisenberg Monte Carlo temperature scan with the model's ground state and spin waves (2 spins and 52 couplings per cell, supercells of some thousands of spins): 36 s on 16 vCPUs (AMD EPYC).", "Together these used 6.7 vCPU-hours."]}}